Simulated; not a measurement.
{"formula": "KMo6S8", "space_group": "R-3", "property": "surface energy and work function", "of": {"face": "(1 1 -2 0)", "termination": "S, with MoS at 1.30 Å beneath it as cut"}, "method": {"name": "r²SCAN on a slab", "program": "dft", "known_error": "In our r²SCAN tests on four faces of Fe and Ni, work functions were 0.25 to 1.0 eV too low, and Fe's mean surface energy matched measurement; other magnets' are untested."}, "notes": ["The slab was started in the crystal's magnetic order, and no other was tried at the face.", "The surface stress is rough: in our test on one face of a metal, it went from 0.8 to 1.9 N/m with the mesh and the thickness.", "The cut isn't flat, but goes round some atoms.", "The cut breaks 6.3 K–S (3.28 Å) and 6.3 Mo–S (2.60 Å) bonds per nm², for the two new faces together.", "The slab is bare and stoichiometric. A learned potential (PET-OMat) chose its cut and starting positions, from which r²SCAN relaxed it. A reconstruction may have been missed, and no other thickness was tried."], "caution": "The crystal's structure or ground state is in some doubt; see the notes after the results.", "values": {"surface_energy_J_per_m2": 0.47, "work_function_eV": 5.34, "tensile_surface_stress_averaged_over_directions_N_per_m": 0.0, "outer_atoms_move_out_from_slab_middle_A": {"S": 0.04}}, "structure": {"cell": {"a": 9.356, "c": 11.699}, "sites": [["K", "3a", 0, 0, 0], ["Mo", "18f", 0.009, 0.1679, 0.4042], ["S", "6c", 0, 0, 0.2478], ["S", "18f", 0.0203, 0.3141, 0.5832]], "relaxed_in": "r²SCAN", "starting_structure": "a calculated one from the Materials Project", "slab": {"atoms": 45, "thickness_A": 14.0, "surface_cell": {"a": 6.66, "b": 9.49, "gamma": 88.9}}}, "ground_state": {"method": "r²SCAN", "program": "dft", "energy_above_hull_meV_per_atom": 29, "magnetic_order": "ferromagnetic", "kind_of_order_is_decided_in_this_method": false}, "notes_on_the_results": {"notes": ["The remaining notes are on the crystal's structure and ground state.", "The magnetic order is undecided, since a rougher run with opposed spins, which are slight within the atomic spheres, ended near or below parallel spins and wasn't followed up. DFT often gives a metal weak moments that the real one lacks, so this one's may not be real."]}, "run_times": {"this_property": ["The learned potential PET-OMat, first guess at the structure, which DFT may not use (15 atoms): 8 s on 4 vCPUs (AMD EPYC).", "The learned potential PET-OMat, screening and relaxations of candidate slabs, 4 runs: from 83 s (at most 96 atoms, 1 face) to 5.5 min (at most 96 atoms, 15 faces) on 16 vCPUs (AMD EPYC), summing to 12 min.", "r²SCAN relaxation in a fixed cell, 4 runs (spin-polarised, cell with vacuum): from 2.3 min (30 atoms, 36 k-points, 6 steps) to 7.7 min (45 atoms, 24 k-points, 15 steps) on 16 vCPUs (AMD EPYC), summing to 19 min.", "r²SCAN single point, 8 runs (spin-polarised): from 75 s (15 atoms, 756 k-points) to 3.8 min (60 atoms, 36 k-points, cell with vacuum) on 16 vCPUs (AMD EPYC), summing to 20 min.", "Together these used 13 vCPU-hours.", "These runs were for 4 cuts of its faces together."]}}